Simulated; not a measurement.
{"formula": "CsHgAuS2", "space_group": "Cmme", "property": "refractive index and optical absorption", "method": {"name": "r²SCAN+rVV10 by independent particles, moved to HSE06's gap, without excitons, local fields, phonons or spin–orbit coupling", "program": "dft", "known_error": "In our tests on 54 crystals with direct gaps over 1.2 eV, it missed the refractive index measured below the gap by 3% on average, while Abbe numbers were about a quarter too high, and absorption near the edge was often only half the measured."}, "notes": ["If p, d or f levels of Hg and Au form a band edge, spin–orbit coupling mixes them, which can brighten a weak or forbidden transition, though not one that parity forbids, and can shrink the spread between polarisations.", "The onsets share the error of HSE06's gap. In our tests on 150 semiconductors to which it gave 1 to 4 eV, HSE06 missed the measured gap by 0.3 eV on average, and was up to about 1 eV too narrow in ionic ones.", "Coordinates of k are in the reciprocal axes of the conventional cell.", "The remaining notes are on the crystal's structure and ground state.", "The gap in r²SCAN+rVV10 is typically 20 to 30% too narrow, by our tests."], "caution": "Some of these results are doubtful; see the notes after them.", "structure": {"cell": {"a": 6.638, "b": 13.571, "c": 6.243}, "sites": [["Cs", "4g", 0, 0.25, 0.2633], ["Hg", "4a", 0.25, 0, 0], ["Au", "4d", 0, 0, 0.5], ["S", "8m", 0, 0.1102, 0.7821]], "relaxed_in": "r²SCAN+rVV10", "starting_structure": "a calculated one, made by putting other elements into a structure from the Materials Project or the Crystallography Open Database and relaxing it with the learned potential PET-OMat"}, "values": {"refractive_index_at_long_wavelengths": 2.4, "electronic_permittivity": 5.74, "refractive_index_at_589_nm": 2.59, "refractive_index_at_589_nm_by_polarisation": {"along a": 2.61, "along b": 2.5, "along c": 2.64}, "birefringence_at_long_wavelengths": 0.118, "birefringence_at_589_nm": 0.141, "abbe_number": null, "onset_of_direct_absorption_at_1_per_μm_eV": 2.69, "onset_above_band_gap_eV": 0.22, "onset_of_direct_absorption_at_10_per_μm_eV": 3.15, "direct_absorption_at_589_nm_per_μm": 0, "efficiency_of_an_ideal_solar_cell_0.5_μm_thick_by_direct_absorption_percent": 8.4}, "ground_state": {"method": "r²SCAN+rVV10", "program": "dft", "energy_above_hull_meV_per_atom": 10, "magnetic_order": "none"}, "notes_on_the_results": {"notes": ["Every transition is moved up by 0.63 eV, which makes the least direct gap 2.58 eV, as in HSE06. The band gap in HSE06 is 2.47 eV, and without phonons nothing is absorbed between the two.", "The transition across r²SCAN+rVV10's least direct gap, at the zone-boundary point k = (0, 0, 0.5), is weak: its Kane energy 2|p|²/m is 0.82 eV, as a mean over polarisations (0.00 along a, 2.5 along b and 0.00 along c). The first transition at that point whose mean Kane energy is 1 eV or more lies 2.14 eV higher.", "Some polarisation reaches 1 per μm at 2.60 eV, and at 3.10 eV all of them do, a spread of 0.50 eV. By axis, it is first reached at 2.87 eV along a, 2.60 eV along b and 3.10 eV along c.", "Up to 10 eV, the mean ε₂, smoothed by 0.1 eV, has peaks of 5.9 at 3.5 eV, 6.0 at 4.9 eV, 8.7 at 6.5 eV and 3.2 at 9.7 eV.", "The mean index rises by 0.2151 from 656 to 486 nm, for an Abbe number of 7.4, which doesn't count, since the crystal absorbs at or near those wavelengths.", "Sunlight (AM1.5G) offers 6.6 mA/cm² above the band gap of 2.47 eV, of which a film 500 nm thick on a mirror, with no reflection at its front, absorbs 4.2 by direct transitions. With only the radiative loss of a perfect absorber with that gap, a film's efficiency would be 8.4%.", "Spin–orbit coupling, which is left out, narrows the least direct gap by 0.07 eV, and may move the onsets by as much."]}, "run_times": {"this_property": ["HSE06 single point with band energies (10 atoms, 36 k-points, bands at 5 k-points): 27 s on 16 vCPUs (Intel Xeon).", "r²SCAN+rVV10 single point with independent-particle optics (10 atoms, 72 k-points, 36-point k-mesh for the optics, 111 bands, k·p interpolation between the k-points): 56 s on 4 vCPUs (Intel Xeon).", "r²SCAN+rVV10 single point with independent-particle optics (10 atoms, 72 k-points, 1 k-point for the optics, 19 empty bands): 34 s on 4 vCPUs (Intel Xeon).", "Together these used 13 vCPU-minutes."]}}